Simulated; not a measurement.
{"formula": "Sr2PtGa3", "space_group": "P6_3/mmc", "property": "plasma frequency and Fermi velocity", "method": {"name": "r²SCAN", "program": "The DFT code and BoltzTraP2 26.3.1", "known_error": "In our tests on 28 metals, its plasma frequencies missed the measured ones by 13% in the median and were mostly too high, most of all in the magnets Fe and FeSn, at 1.7 and 2.6 times the measured."}, "notes": ["BoltzTraP2 interpolated the bands from 80 irreducible k-points. The sums over the Fermi surface are at 300 K, without spin–orbit coupling. The plasma frequency is Drude's, unscreened. All electrons are taken to have one mean free path λ, which isn't calculated. Correlations that make electrons heavier are left out."], "structure": {"cell": {"a": 5.833, "c": 8.771}, "sites": [["Sr", "4f", "1/3", "2/3", 0.0506], ["Pt", "2a", 0, 0, 0], ["Ga", "6h", 0.8436, 0.6872, 0.25]], "relaxed_in": "r²SCAN", "starting_structure": "a calculated one from the Alexandria database"}, "values": {"plasma_frequency_eV": 3.61, "rms_fermi_velocity_1e5_m_per_s": 5.9, "resistivity_times_mean_free_path_1e-16_ohm_m2": 23.0, "lowest_plasma_frequency_eV": 3.11, "highest_plasma_frequency_eV": 3.84, "resistivity_times_mean_free_path_along_best_axis_1e-16_ohm_m2": 20.8, "resistivity_times_mean_free_path_along_worst_axis_1e-16_ohm_m2": 29.2}, "ground_state": {"method": "r²SCAN", "program": "dft", "energy_above_hull_meV_per_atom": 84, "magnetic_order": "none"}, "notes_on_the_results": {"notes": ["The plasma frequency is 3.84 eV in the ab plane and 3.11 along c, with a root mean square of 3.61. On their own k-mesh, these sums have 0.31 states per eV and atom at the Fermi level.", "The resistivity times λ is 20.8 × 10⁻¹⁶ Ω m² in the ab plane and 29.2 along c, with a harmonic mean of 23.0.", "The remaining notes are on the crystal's structure and ground state.", "Another structure of this formula, one from Alexandria in space group Pmm2, lies 43 meV per atom below the crystal."]}, "run_times": {"this_property": ["r²SCAN single point with band energies (12 atoms, 245 k-points, bands at 40 k-points): 40 s on 4 vCPUs (Intel Xeon).", "r²SCAN single point with band energies, 2 runs (12 atoms, 245 k-points): 18 s (bands at 80 k-points) and 43 s (bands at 320 k-points) on 16 vCPUs (Intel Xeon).", "BoltzTraP2, band interpolation and Boltzmann transport, 2 runs (12 atoms, 6 bands): 5 s (40 irreducible k-points) and 6 s (80 irreducible k-points) on 4 vCPUs (AMD EPYC).", "Together these used 20 vCPU-minutes."]}}